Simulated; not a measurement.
{"formula": "Co6IrPt", "space_group": "P-6m2", "property": "orbital make-up of the electronic states", "method": {"name": "r²SCAN, with Löwdin's projections of the states", "program": "our DFT code", "known_error": "In our tests on 61 crystals, our DFT code and VASP agreed within 0.05 eV on a centre and 1 point on a share nine times in ten, but another choice of orbitals often changes a share by 10 to 60% of itself, and typically moves a centre by 0.1 eV, or by 0.3 for an early metal's d and 0.7 for a metal's p."}, "notes": ["Our DFT code projects the states on free atoms' orbitals, made orthogonal by Löwdin's method, and our own script averages over energy, so counts and shares are approximate.", "A shell's centre is the mean energy of the middle 80% of its filled states, over all its element's atoms, and its marks are the means around their 10% and 90% points. Its count includes its share of the bonds, so a formally empty shell has one too.", "Energies are from the Fermi level, and states are counted down to −12 eV. A shell may have gaps between its marks, so its centre is a mean and needn't be a level. Weight in a distant band can pull a mark far out, and the centre too.", "Densities of states are of both spins, and are converged to about 5%, except beside narrow peaks and in dips. Those at the Fermi level are averaged over about 0.1 eV, so beside a steep edge they take in its tail.", "The rest of the states lies in shells that aren't named, such as most elements' outer s, or in no orbital, as between the atoms. Most metals' empty p shells aren't projected on, so their neighbours' counts and shares take in part of that weight.", "These states are calculated without spin–orbit coupling, which would split Ir 5d and Pt 5d.", "The remaining notes are on the crystal's structure and ground state.", "r²SCAN puts the magnetic metals Cr, Fe and Co too low in energy beside many of their compounds, so one that has been made can seem unstable, most of all where that element is among its competing phases.", "The magnetic orders were compared without spin–orbit coupling, which is strong on Ir, and can change which is lowest.", "r²SCAN can give a metal moments that are too large, or that the real one lacks, and can choose the wrong order."], "values": {"filled_shells": {"Co 3d": {"electrons_per_atom": 7.7, "centre_eV": -2.7, "lower_mark_eV": -5.1, "upper_mark_eV": -0.7}, "Ir 5d": {"electrons_per_atom": 8.1, "centre_eV": -3.2, "lower_mark_eV": -5.6, "upper_mark_eV": -0.8}, "Pt 5d": {"electrons_per_atom": 9.0, "centre_eV": -4.1, "lower_mark_eV": -6.0, "upper_mark_eV": -1.3}}, "states_at_the_fermi_level_per_eV_per_atom": 0.79, "mean_states_per_eV_per_atom_in_ranges_from_the_fermi_level": {"−1.5 to 0 eV": 1.42, "−0.3 to 0 eV": 0.78, "0 to 0.3 eV": 0.64, "0 to 1.5 eV": 1.01}, "shares_at_the_fermi_level_percent": {"Co 3d": 75, "Ir 5d": 9, "Pt 5d": 4, "the rest": 12}, "states_at_the_fermi_level_per_eV_per_atom_of_its_element": {"Co 3d": 0.79, "Ir 5d": 0.55, "Pt 5d": 0.27}}, "structure": {"cell": {"a": 5.168, "c": 4.106}, "sites": [["Co", "3j", 0.507, 0.493, 0], ["Co", "3k", 0.8271, 0.1729, 0.5], ["Ir", "1a", 0, 0, 0], ["Pt", "1d", "1/3", "2/3", 0.5]], "relaxed_in": "r²SCAN", "starting_structure": "a calculated one from the Alexandria database"}, "ground_state": {"method": "r²SCAN", "program": "our DFT code", "energy_above_hull_meV_per_atom": 17, "magnetic_order": "ferromagnetic"}, "notes_on_the_results": {"notes": ["Within 1.5 eV of the Fermi level the density of states, per eV and atom and averaged over about 0.1 eV, is highest (1.99) at −1.35 eV. It stays above half of that from −2.12 to −0.48 eV, which reaches beyond those 1.5 eV. Within 1.5 eV of the Fermi level it is lowest (0.52) at +0.25 eV."]}, "run_times": {"this_property": ["Our DFT code, r²SCAN single point with density of states (8 atoms, 576 k-points, 3,600-point k-mesh for the density of states, spin-polarised): 50 s on 16 vCPUs (AMD EPYC)."]}}